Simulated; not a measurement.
{"step": "AlH(N(CH3)3)* → AlH* + N(CH3)3*", "face": "Cu(111)", "about": "Part of a network of reactions for the thermal atomic layer deposition of Cu on itself. The slab was cut from the crystal at rev-vdW-DF2's lattice (a = 3.608 Å), and is 6.2 Å thick, with its lowest 50% of atoms held. In rev-vdW-DF2's tests of this slab with Cl, CO and an adatom, a finer k-mesh than the energies' moved an energy of adsorption by up to 0.02 eV (1.4%), a wider cell (where the site was the same) by 0.03 eV (2.2%), and more held layers by 0.04 eV (3.0%), where the percentages are of those energies' mean size.", "method": "Plane-wave PAW DFT in our DFT code. rev-vdW-DF2 made the structures and vibrations, from starts that learned potentials proposed, and r²SCAN+rVV10, optB88-vdW and RPBE are single points on those structures. optB88-vdW is close kin to rev-vdW-DF2, so their agreement shows little, and RPBE has no dispersion, so it binds large fragments too weakly. A star marks what is adsorbed. Each fragment is alone in its cell on a clean face, where a film that grows is crowded and rough. Energies are electronic, with no zero-point energy unless they say so. The slab is Cu64, with its lowest 32 atoms held, in a cell of 0.90 nm² by 25 Å, with a dipole correction. Its k-mesh is 2×2 shifted for structures and 4×4 shifted for energies, which are extrapolated from a Gaussian smearing of 0.2 eV. Each energy had a search for lower electronic states. rev-vdW-DF2's also tested for a magnet, and the other methods have spin only where it found one. Wavenumbers are with the slab held still, so by the reduced mass the stretch of a bond to one of its atoms is too low, by up to about half where that atom is much the lighter. Reactants and products are each at their lowest found, and apart, from runs that aren't among those timed here. Atoms count as bonded within 1.22 times the sum of their covalent radii plus 0.1 Å, and hollows of different stacking aren't told apart.", "search": "The learned potential PET-MAD began 18 scans and 40 guesses with the bonds half made, and refined the lowest, which it also tried at 24 other places. Another learned potential climbed from 32 copies of the lowest tops. DFT tried 3 of the lowest paths, and a lower one may exist. Moves between sites and conformers are taken to be faster than the step. One calculator jumped between all these structures, which is the likely cause of any warning on its trajectory's energy.", "known_errors": ["Against 15 barriers of small molecules on Ru, Rh, Ir and NiAl, derived from measurements (three are those of functionals that match molecular beams, one of them RPBE), the mean absolute error was 0.41 eV (46% of the mean size) in rev-vdW-DF2, 0.50 (55%) in r²SCAN+rVV10, 0.35 (39%) in optB88-vdW and 0.16 (18%) in RPBE. On average rev-vdW-DF2 put the 7 from the gas 0.56 eV (77%) too low, the 5 splittings on the surface 0.29 eV (31%) too low and the 3 recombinations 0.28 eV (22%) too high. In rev-vdW-DF2, 29 differences between them of over 0.2 eV (0.87 on average) were 58% off, and 86% had the right sign. So rev-vdW-DF2 missed our pass mark (0.2 eV and 25%, with differences under 50% off and 85% right in sign). RPBE met it. Trends between faces are barely tested. No measured case had a halogen, a precursor or a large ligand, or was on Mo or a silicide.", "In all 26 whole reactions that were checked against tabulated enthalpies (of metal halides, carbonyls and RuO₄), all four methods put the way from the gaseous precursor to the film too far uphill, by a mean 1.6 to 1.9 eV a molecule (47% to 57% of the mean size). Their spread doesn't show this error, and how it's shared among the steps is unknown.", "A random 162 steps were searched again on PET-MAD alone, about three times as hard and from another seed. In rev-vdW-DF2 its top was over 0.1 eV lower (about 14% of a typical barrier) in 24, and that much higher in 11. Only 10 of the lower ones were converged saddles that lead to the products, and those were at most 0.5 eV lower.", "As a test of the program alone, VASP made r²SCAN+rVV10 single points on the same structures for 1099 steps of smaller fragments without spin. Its barriers differed from our DFT code's by a mean 0.004 eV (0.6% of their mean size), and by at most 0.03."], "outcome": "The top is a saddle that was converged on DFT's forces, with a negative curvature along its mode. DFT relaxations from its two sides gave the structures before and after it. Those could stop at 0.05 eV/Å, so either may be a shelf and no true minimum.", "top_above_the_reactants_eV": {"rev-vdW-DF2": 0.66, "r²SCAN+rVV10": 0.73, "optB88-vdW": 0.64, "RPBE": 0.58, "range": "0.15 eV, 23% of their mean size (0.09 eV without RPBE)"}, "reaction_energy_eV": {"rev-vdW-DF2": 0.27, "r²SCAN+rVV10": 0.2, "optB88-vdW": 0.27, "RPBE": 0.56, "range": "0.36 eV, 111% of their mean size (0.07 eV without RPBE)", "signs": "agree"}, "rates": {"about": "By transition-state theory, at kT/h over the highest in free energy of the top and the two sides, with no tunnelling, diffusion or count of equivalent paths. Where two fragments meet, a constant is per site, and is to be multiplied by both coverages. The adsorbate's atoms vibrate harmonically on a rigid slab, with imaginary modes and those under 50 cm⁻¹ raised to that, which understates the entropy of what is loosely bound.", "°C": [200, 300, 400], "forward": {"rev-vdW-DF2_zero_point_change_to_the_top_eV": -0.07, "rev-vdW-DF2_prefactor_over_the_top_at_300_°C_per_s": "1.3e+13", "log10_rate_constant_per_s": {"rev-vdW-DF2": [6.7, 7.9, 8.7], "r²SCAN+rVV10": [6.0, 7.3, 8.2], "optB88-vdW": [6.9, 8.1, 8.8], "RPBE": [7.5, 8.6, 9.3], "range": [1.5, 1.3, 1.1], "range_without_RPBE": [0.9, 0.8, 0.6]}}, "backward": {"rev-vdW-DF2_zero_point_change_to_the_top_eV": -0.02, "rev-vdW-DF2_prefactor_over_the_top_at_300_°C_per_s": "1.2e+13", "log10_rate_constant_per_s": {"rev-vdW-DF2": [9.2, 9.9, 10.4], "r²SCAN+rVV10": [7.7, 8.7, 9.4], "optB88-vdW": [9.3, 10.0, 10.5], "RPBE": [13.0, 13.1, 13.1], "range": [5.3, 4.4, 3.7], "range_without_RPBE": [1.6, 1.3, 1.1]}}}, "in_rev-vdW-DF2": {"apart": {"AlH(N(CH3)3)*": "Al to 3 Cu", "AlH*": "Al to 3 Cu", "N(CH3)3*": "N to 1 Cu"}, "along_the_path": {"before": {"eV_against_the_top_on_the_structures_mesh": -0.66, "parting_Al1–N6_Å": 2.11, "bonded": "Al to 3 Cu"}, "top": {"eV_against_the_top_on_the_structures_mesh": 0.0, "parting_Al1–N6_Å": 3.55, "bonded": "Al to 3 Cu"}, "after": {"eV_against_the_top_on_the_structures_mesh": -0.39, "parting_Al1–N6_Å": 5.32, "bonded": "Al to 3 Cu; N to 1 Cu"}}, "at_the_top": {"bonds_to_the_slab_Å": {"Al1–Cu(s)": [2.4, 2.41, 2.44]}, "own_bonds_Å": {"C2–N6": 1.46, "N6–C7": 1.46, "N6–C11": 1.46, "Al1–H15": 1.59}, "bader_charge_e": 0.92, "bader_charges_e": {"Al1": 1.62, "C2": 0.32, "N6": -0.96, "C7": 0.33, "C11": 0.33}, "work_function_eV": {"clean": 5.02, "with_it": 4.38}, "d_band_centre_of_the_bonded_atoms_when_clean_eV": -2.44, "largest_move_of_a_slab_atom_Å": 0.09, "wavenumbers_cm-1": "43i 47 55 61 88 92 123 128 263 275 293 299 383 384 412 422 463 816 1019 1020 1031 1075 1084 1163 1250 1251 1379 1389 1409 1421 1426 1430 1445 1450 1457 1845 2815 2828 2837 2925 2968 2974 2975 3017 3025", "structure_Å": "Al1 0.00 0.00 1.88; C2 -0.10 -4.65 3.19; H3 0.83 -4.96 2.71; H4 -0.95 -4.95 2.54; H5 -0.20 -5.20 4.16; N6 -0.11 -3.21 3.39; C7 1.03 -2.81 4.21; H8 1.96 -3.08 3.69; H9 1.02 -3.32 5.20; H10 1.01 -1.73 4.37; C11 -1.38 -2.80 3.99; H12 -2.21 -3.05 3.31; H13 -1.38 -1.71 4.15; H14 -1.56 -3.30 4.96; H15 0.00 0.16 3.47; Cu(s) 1.32 -0.69 -0.01; Cu(s) 0.02 1.55 0.00; Cu(s) -1.29 -0.70 -0.01"}}, "run_times": ["a search for a fragment's poses with the learned potential PET-MAD (79 atoms): 726 s on 16 vCPUs (AMD EPYC).", "a search for a step's saddles with the learned potential PET-MAD (79 atoms): 1,237 s on 16 vCPUs (Intel Xeon).", "rev-vdW-DF2 search for a saddle and its ends in our DFT code, with the learned potential PET-MAD choosing the steps, 2 runs (79 atoms): 640 to 1,252 s each on 16 vCPUs (Intel Xeon).", "rev-vdW-DF2 relaxation of a slab in our DFT code (64 atoms): 33 s on 16 vCPUs (AMD EPYC).", "rev-vdW-DF2 single point on a slab in our DFT code, with a search for lower electronic states, 3 runs (64 to 79 atoms): 22 to 400 s each on 16 vCPUs (AMD EPYC).", "r²SCAN+rVV10 single point on a slab in our DFT code, with a search for lower electronic states, 2 runs (64 to 79 atoms): 210 to 297 s each on 16 vCPUs (AMD EPYC).", "optB88-vdW single point on a slab in our DFT code, with a search for lower electronic states, 2 runs (64 to 79 atoms): 73 to 76 s each on 16 vCPUs (AMD EPYC, Intel Xeon).", "RPBE single point on a slab in our DFT code, with a search for lower electronic states, 2 runs (64 to 79 atoms): 50 to 173 s each on 16 vCPUs (AMD EPYC, Intel Xeon).", "searches for saddles and their ends with a learned potential, and not DFT (79 atoms): 26 s on one shared H100.", "rev-vdW-DF2 force constants of an adsorbate by finite differences in our DFT code, 3 runs (79 atoms): 439 to 693 s each on 16 vCPUs (AMD EPYC, Intel Xeon)."]}